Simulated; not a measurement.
{"formula": "Nb12Ge3As", "space_group": "Pmmm", "property": "plasma frequency and Fermi velocity", "method": {"name": "r²SCAN", "program": "The DFT code and BoltzTraP2 26.3.1", "known_error": "In our tests on 28 metals, its plasma frequencies missed the measured ones by 13% in the median and were mostly too high, most of all in the magnets Fe and FeSn, at 1.7 and 2.6 times the measured."}, "notes": ["BoltzTraP2 interpolated the bands from 12972 irreducible k-points. The sums over the Fermi surface are at 300 K, without spin–orbit coupling. The plasma frequency is Drude's, unscreened. All electrons are taken to have one mean free path λ, which isn't calculated. Correlations that make electrons heavier are left out."], "values": {"plasma_frequency_eV": 3.17, "rms_fermi_velocity_1e5_m_per_s": 2.14, "resistivity_times_mean_free_path_1e-16_ohm_m2": 12.3, "lowest_plasma_frequency_eV": 3.11, "highest_plasma_frequency_eV": 3.2, "resistivity_times_mean_free_path_along_best_axis_1e-16_ohm_m2": 12.0, "resistivity_times_mean_free_path_along_worst_axis_1e-16_ohm_m2": 12.6}, "structure": {"cell": {"a": 5.141, "b": 5.146, "c": 10.278}, "sites": [["Nb", "2m", 0, 0.2528, 0], ["Nb", "2n", 0, 0.2502, 0.5], ["Nb", "2s", 0.5, 0, 0.1235], ["Nb", "2s", 0.5, 0, 0.3761], ["Nb", "4x", 0.2503, 0.5, 0.2505], ["Ge", "1f", 0.5, 0.5, 0], ["Ge", "2q", 0, 0, 0.2498], ["As", "1h", 0.5, 0.5, 0.5]], "relaxed_in": "r²SCAN", "starting_structure": "a calculated one, made by putting other elements into a structure from the Materials Project or the Crystallography Open Database and relaxing it with the learned potential PET-OMat"}, "ground_state": {"method": "r²SCAN", "program": "dft", "energy_above_hull_meV_per_atom": 56, "magnetic_order": "none"}, "notes_on_the_results": {"notes": ["The plasma frequency is 3.20 eV along c, 3.20 along a and 3.11 along b, with a root mean square of 3.17. On their own k-mesh, these sums have 1.43 states per eV and atom at the Fermi level.", "The resistivity times λ is 12.0 × 10⁻¹⁶ Ω m² along a, 12.4 along c and 12.6 along b, with a harmonic mean of 12.3."]}, "run_times": {"this_property": ["r²SCAN single point with band energies, 55 runs (16 atoms, 180 k-points): from 19 s (bands at 487 k-points) to 66 s (bands at 499 k-points) on 16 vCPUs, summing to 30 min.", "BoltzTraP2, band interpolation and Boltzmann transport, 5 runs (16 atoms): from 3 s (16 bands, 64 irreducible k-points) to 34 s (17 bands, 2,366 irreducible k-points) on 4 vCPUs (Intel Xeon), summing to 52 s.", "BoltzTraP2, band interpolation and Boltzmann transport, 2 runs (16 atoms, 17 bands): 3.3 min (6,336 irreducible k-points) and 11 min (12,972 irreducible k-points) on 32 vCPUs.", "Together these used 16 vCPU-hours."]}}